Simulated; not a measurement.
{"formula": "Cu3PSe4", "space_group": "Pmn2_1", "property": "point defect", "of": {"defect": "Mg on Cu's site", "site": ["Cu", "2a", 0, 0.1539, 0]}, "method": {"name": "HSE06 supercell at one k-point, with the atoms held where r²SCAN left them after a search in PBEsol, and corrected for its size", "program": "VASP 6.6.1, with our DFT code for the band gap and the permittivities, and pydefect 0.10.1 for the correction", "known_error": "Twenty donors' levels were 0.13 eV from measured ones on average, but the eight deeper than 0.1 eV were 0.3 off and the worst 1.2."}, "notes": ["Charges from +1 to −1 were calculated, in a supercell of 64 atoms whose images lie 12.0 Å apart. There, at one mean-value k-point, away from Γ, VASP relaxed eight defect structures with PBEsol, and then, with r²SCAN, the best at each charge that the defect held. A relaxation stops, often at its first step in the second functional, once it is predicted to gain under 4 meV more in the first or 8 meV in the second, and that gain is counted. One that runs out of steps may have up to 50 meV left. The size correction (after Kumagai and Oba) uses a static permittivity of 12.3 to 13.1 by axis, from our DFT code's perturbation theory with r²SCAN. That functional gives this crystal a direct gap of only 0.34 eV, so the permittivity is a rough one, from a coarse k-mesh that avoids the points of high symmetry. Of two sites it is on the one that is lowest at a charge of +1, by 0.10 eV in PBEsol. Its other charges were started only there, and on another site its levels may differ.", "Only the nearest neighbours are listed, so longer bonds may be left out.", "The remaining notes are on the crystal's structure and ground state.", "r²SCAN puts Cu's and Ag's filled d levels too high, so such a compound's gap is typically 0.6 to 1.1 eV too narrow, and can close."], "caution": "Some of these results are doubtful; see the notes after them.", "values": {"host_band_gap_eV": 1.06, "stable_charges": [1, 0], "further_charges_may_be_stable": true, "transition_levels": [{"charges": "+1/0", "above_valence_band_eV": null, "below_conduction_band_eV": null}]}, "structure": {"cell": {"a": 7.675, "b": 6.668, "c": 6.377}, "sites": [["Cu", "2a", 0, 0.1539, 0], ["Cu", "4b", 0.2465, 0.3242, 0.4897], ["P", "2a", 0, 0.8275, 0.4989], ["Se", "2a", 0, 0.1453, 0.623], ["Se", "2a", 0, 0.8214, 0.1423], ["Se", "4b", 0.2427, 0.6639, 0.6168]], "relaxed_in": "r²SCAN", "starting_structure": "a measured one from the Crystallography Open Database"}, "ground_state": {"method": "r²SCAN", "program": "our DFT code", "energy_above_hull_meV_per_atom": 0, "magnetic_order": "none"}, "notes_on_the_results": {"notes": ["VASP then ran HSE06 on two of the defect's structures and on the perfect cell, with the atoms held. Those are the states that were stable in r²SCAN or might become so, and the hybrid hasn't tested any other charge. The valence-band top is the perfect cell's highest level, moved by r²SCAN's step from its k-point to the true top, and the gap of 1.1 eV is HSE06's by our DFT code.", "As the Fermi level rises through the gap, the defect's charge goes from +1 to 0. (+1/0) isn't settled: at a charge of 0, not every starting structure settled in the search for a distortion that traps its electron. It isn't known whether the defect can turn negative.", "Counting from the valence-band top, the study from r²SCAN's energies, in the same gap, has (+1/0) not settled.", "At a charge of +1, it has 4 Se at 2.52 to 2.57 Å, where Cu had 4 Se at 2.40 to 2.44 Å.", "These further numbers aren't settled. By HSE06's own states, at +1 and 0, (+1/0) lies 0.15 eV inside the conduction band. The energy of so spread an electron depends on the cell. At its one k-point, the perfect crystal's lowest empty level lies 0.26 eV above the conduction-band bottom, and the electron gains up to 0.10 eV by exchange with itself."]}, "run_times": {"this_property": ["Our DFT code, r²SCAN single point (16 atoms, 36 k-points): 10 s on 4 vCPUs (AMD EPYC).", "Our DFT code, HSE06 single point with band energies (16 atoms, 54 k-points, bands at 3 k-points): 4.8 min on 16 vCPUs (AMD EPYC).", "Our DFT code, r²SCAN single point with band energies (16 atoms, 64 k-points, bands at 4 k-points): 28 s on 4 vCPUs (AMD EPYC).", "Our DFT code, r²SCAN DFPT permittivity and Born charges with their ground state (16 atoms, 36 k-points): 5.7 min on 16 vCPUs (AMD EPYC).", "Our DFT code, r²SCAN DFPT Γ-point phonons with their ground state (16 atoms, 36 k-points): 51 min on 16 vCPUs (AMD EPYC).", "pydefect, finite-size charge corrections, 8 runs: 2 s each on 4 vCPUs (AMD EPYC), summing to 16 s.", "Its runs, timed or not, include those on the perfect crystal, and the semilocal search for the defect's structures."]}}